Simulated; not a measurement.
{"formula": "CHKN2", "space_group": "P2_12_12_1", "property": "electric field gradients and quadrupole couplings", "method": {"name": "r²SCAN+rVV10", "program": "dft", "known_error": "In our tests on 74 crystals, 83 quadrupole couplings of various elements lay typically 10% from the measured ones, and within 25% four times in five, though small ones can be far off."}, "notes": ["The gradients are for atoms at rest. Vzz is the tensor's principal value of largest size. A coupling is the size of eQVzz/h, for the isotope's tabulated quadrupole moment Q (Stone, IAEA, INDC(NDS)-0833, 2021). A site's number counts its element's sites in the structure's order.", "Our tests had no ²H, and no ¹⁴N in a molecule. Where water or a CH₃, NH₃ or NH₄ group turns, a measured coupling is an average, and can be far smaller.", "The remaining notes are on the crystal's structure and ground state.", "The gap in r²SCAN+rVV10 is typically 20 to 30% too narrow, by our tests."], "structure": {"cell": {"a": 7.059, "b": 8.863, "c": 8.89}, "sites": [["K", "4a", 0.0087, 0.2463, 0.1452], ["K", "4a", 0.2384, 0.106, 0.5094], ["C", "4a", 0.0185, 0.2548, 0.8097], ["C", "4a", 0.2291, 0.4413, 0.4951], ["N", "4a", 0.114, 0.4335, 0.3972], ["N", "4a", 0.1152, 0.8499, 0.703], ["N", "4a", 0.1324, 0.1574, 0.8301], ["N", "4a", 0.1371, 0.5607, 0.0908], ["H", "4a", 0.0752, 0.9533, 0.7442], ["H", "4a", 0.1729, 0.5209, 0.1955]], "relaxed_in": "r²SCAN+rVV10", "starting_structure": "a measured one from the Crystallography Open Database"}, "values": {"sites": {"K1": {"Vzz_1e21_V_per_m2": 1.46, "asymmetry": 0.74, "isotope": "39K", "quadrupole_coupling_size_MHz": 2.13, "highest_NQR_line_MHz": 1.16}, "K2": {"Vzz_1e21_V_per_m2": -1.47, "asymmetry": 0.52, "isotope": "39K", "quadrupole_coupling_size_MHz": 2.15, "highest_NQR_line_MHz": 1.12}, "C1": {"Vzz_1e21_V_per_m2": -3.93, "asymmetry": 0.18}, "C2": {"Vzz_1e21_V_per_m2": -3.92, "asymmetry": 0.17}, "N1": {"Vzz_1e21_V_per_m2": 2.72, "asymmetry": 0.47, "Vzz_axis": "at 84° to its shortest bond (to C)", "isotope": "14N", "quadrupole_coupling_size_MHz": 1.34, "highest_NQR_line_MHz": 1.17}, "N2": {"Vzz_1e21_V_per_m2": 5.78, "asymmetry": 0.56, "Vzz_axis": "at 38° to the line to its nearest atom, an H", "isotope": "14N", "quadrupole_coupling_size_MHz": 2.86, "highest_NQR_line_MHz": 2.54}, "N3": {"Vzz_1e21_V_per_m2": 2.79, "asymmetry": 0.41, "Vzz_axis": "at 85° to its shortest bond (to C)", "isotope": "14N", "quadrupole_coupling_size_MHz": 1.38, "highest_NQR_line_MHz": 1.18}, "N4": {"Vzz_1e21_V_per_m2": 5.79, "asymmetry": 0.56, "Vzz_axis": "at 38° to the line to its nearest atom, an H", "isotope": "14N", "quadrupole_coupling_size_MHz": 2.86, "highest_NQR_line_MHz": 2.54}, "H1": {"Vzz_1e21_V_per_m2": 3.23, "asymmetry": 0.05, "isotope": "2H", "quadrupole_coupling_size_MHz": 0.223, "highest_NQR_line_MHz": 0.17}, "H2": {"Vzz_1e21_V_per_m2": 3.21, "asymmetry": 0.06, "isotope": "2H", "quadrupole_coupling_size_MHz": 0.222, "highest_NQR_line_MHz": 0.17}}}, "ground_state": {"method": "r²SCAN+rVV10", "program": "dft", "energy_above_hull_meV_per_atom": 21, "magnetic_order": "none"}, "notes_on_the_results": {"notes": ["By Löwdin's projections, N2's p orbital along the axis of Vzz holds 1.20 electrons, and the two across it 1.55 each on average; N3's p orbital along the axis of Vzz holds 1.27 electrons, and the two across it 1.41 each on average; N4's p orbital along the axis of Vzz holds 1.20 electrons, and the two across it 1.55 each on average. These counts move charge from anions to cations, so they compare only between sites with like neighbours, and to about 0.03 electron. In our tests such counts followed large changes of a gradient, but not always those of about 10%."]}, "run_times": {"this_property": ["r²SCAN+rVV10 single point with electric field gradients (40 atoms, 72 k-points): 21 s on 16 vCPUs (AMD EPYC).", "r²SCAN+rVV10 single point (40 atoms, 72 k-points): 31 s on 16 vCPUs (AMD EPYC).", "Together these used 14 vCPU-minutes."]}}